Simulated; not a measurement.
{"guest": "F", "face": "PtSi(011)", "about": "F on the face and between the atoms under it. That bears on whether it gathers at the face of a growing film of PtSi, or is buried in it. The face was cut from the crystal with a = 5.66, b = 3.63, c = 5.97 Å, with Si outermost.", "coverage": "4 F atoms in the cell, or 5.1 on each nm². One goes under the face while the others stay on their sites.", "method": "Plane-wave PAW DFT in VASP 6.6.1, with its usual datasets at 450 eV. rev-vdW-DF2 made the structures, from the proposals of the learned potential PET-MAD. RPBE, BEEF-vdW and r²SCAN+rVV10 are single points on those, with all lengths scaled to each one's own lattice. The face is an ideal one, in a small cell with no other defect, and energies are electronic unless they say otherwise. The slab is Pt32Si32, 11.3 Å thick with its lowest 20 atoms held, in a cell of 0.79 nm² by 24.9 Å. Its k-mesh is 3×3 for structures and 4×4 shifted for energies, which are extrapolated from a Gaussian smearing of 0.2 eV, and have a dipole correction. The slab's runs have no spin, and each state was tested for a magnet from one start in rev-vdW-DF2. As the clean slab relaxed, an atom moved by 0.34 Å from the ideal cut. Against rev-vdW-DF2's, lengths are +0.7% in RPBE, +0.5% in BEEF-vdW, -0.5% in r²SCAN+rVV10. A depth is measured from the surface that a ball of radius 4 Å traces as it rolls over the film's nuclei. An atom is on the face where that is negative, shallow down to 2.37 Å, and deep from there to 4.73 Å.", "search": "PET-MAD relaxed 64 layers on the lone atom's sites, and DFT 1 of them. The layer is the lowest whose atoms all stay apart and on the face. The atom that goes under is PET-MAD's most weakly bound, among those whose removal moves no other by over 0.9 Å, if there are any. PET-MAD relaxed 480 starts of that atom, on the face and under it, and found 83 minima that leave the other atoms on their sites. DFT relaxed the lowest few of each zone, and also started in up to three shallow holes where PET-MAD has no minimum. A zone's state is the lowest that ended there. Any structure in which whole planes of the film had slid was set aside, even if lower, since these values are for the unfaulted film. PET-MAD then tried 96 bands between near minima, and 48 pushes of the atom. A top is the highest saddle that DFT converged on the lowest route that was found between two states, and was followed down on both sides. A route may begin at any site on the face whose depth is less than −0.8 Å, since moves along the face are taken to be easier. A lower state or route may exist, and a hop this near the face needn't have the bulk's barrier. Last, as a test, each buried state with a film atom over 0.6 Å off its clean site was shaken at random, by about 0.08 Å an atom, and relaxed again. One such shake can miss an unstable state.", "known_errors": ["Our check against measurements, mostly quoted ones, had only lone atoms in pure metals, with no halogen and only two on a lattice site. It added the interstitials' zero-point energies. For the deepest H's energy against the enthalpy of solution in the bulk, in 14 cases (H), rev-vdW-DF2 was off by a mean 0.11 eV (24% of their mean size), and by 21% in the changes between them, which met our mark. The first figure is 42% in RPBE, 52% in BEEF-vdW and 23% in r²SCAN+rVV10. For the face's state against the deepest, beside the enthalpy of segregation, in 15 cases (C, S, Si and H), rev-vdW-DF2 was off by a mean 0.29 eV (23% of their mean size), and by 56% in the changes between them, which missed our mark. The first figure is 25% in RPBE, 25% in BEEF-vdW and 30% in r²SCAN+rVV10. Those on a lattice site were off by 0.70 eV (50%) and 0.75 eV (79%), against measurements that we had marked beforehand as weak.", "For the barriers against measured ones, most of which are of diffusion in the bulk and were set beside the inner hop's, in 15 cases (C, H, N and O), rev-vdW-DF2 was off by a mean 0.24 eV (18% of their mean size), and by 34% in the changes between them, which missed our mark. The first figure is 17% in RPBE, 19% in BEEF-vdW and 19% in r²SCAN+rVV10.", "In random samples, the differences between a case's states and tops moved by a mean 0.01 eV (1% of their mean size) and at most 0.10 eV, in 174 cases, with two more k-points each way in rev-vdW-DF2. Lone atoms' formation energies then moved by a mean 0.01 eV (1% of their mean size) and at most 0.14 eV, in 171 cases. The Bader charges' grid wasn't tested.", "Our DFT code, a second code with its own datasets, differed on the energies between states and tops by a mean 0.02 eV (1% of their mean size) and at most 0.14 eV, in 122 cases, and in r²SCAN+rVV10 by a mean 0.02 eV (1% of their mean size) and at most 0.15 eV, in 122 cases. It didn't repeat the formation energies.", "On lattice sites, a larger slab moved those differences in rev-vdW-DF2 by a mean 0.11 eV (13% of their mean size) and at most 0.53 eV, in 18 cases, and the formation energies by a mean 0.09 eV (5% of their mean size) and at most 0.59 eV, in 20 cases.", "Between the atoms, a larger slab moved those differences in rev-vdW-DF2 by a mean 0.08 eV (4% of their mean size) and at most 0.37 eV, in 9 cases, and the formation energies by a mean 0.05 eV (4% of their mean size) and at most 0.20 eV, in 9 cases.", "With three times the starts, on the same potential, 1 of 119 states and 1 of 15 tops were new or over 0.05 eV lower."], "states": {"on the face": {"mean_formation_energy_eV": {"from": "HF less ½ H2, in the gas", "rev-vdW-DF2": -1.81, "RPBE": -1.66, "BEEF-vdW": -1.82, "r²SCAN+rVV10": -2.05, "range": "0.39 eV, 21% of their mean size", "signs": "agree"}, "in_rev-vdW-DF2": {"depth_Å": -1.61, "height_over_the_clean_face's_outermost_atoms_Å": 1.52, "nearest_neighbours_Å": {"Si": [1.61]}, "nearest_other_guest_Å": 3.75, "bader_charge_e": -0.82, "largest_move_of_a_film_atom_Å": 0.07, "strain_energy_of_the_film_without_its_guests_on_the_structures_mesh_eV": 0.13, "wavenumbers_cm-1": "42 114 649", "it_and_its_neighbours_Å": "F 0.00 0.00 1.52; Si -0.17 -0.24 -0.07; F 1.85 -3.26 1.52; F -3.56 -4.39 1.52; F -3.58 1.13 1.52"}}, "shallow": {"energy_over_that_on_the_face_eV": {"rev-vdW-DF2": 3.31, "RPBE": 3.41, "BEEF-vdW": 3.26, "r²SCAN+rVV10": 3.39, "range": "0.15 eV, 4% of their mean size", "signs": "agree"}, "in_rev-vdW-DF2": {"depth_Å": 1.61, "height_over_the_clean_face's_outermost_atoms_Å": -2.54, "nearest_neighbours_Å": {"Si": [1.69]}, "nearest_other_guest_Å": 4.75, "bader_charge_e": -0.88, "largest_move_of_a_film_atom_Å": 1.02, "strain_energy_of_the_film_without_its_guests_on_the_structures_mesh_eV": 1.48, "wavenumbers_cm-1": "164 245 533", "it_and_its_neighbours_Å": "F 0.00 0.00 -2.54; Si -0.14 0.10 -0.86; F -2.70 -3.12 1.58; F 0.98 -4.18 1.63; F 1.04 1.84 1.71"}}, "deep": {"energy_over_that_on_the_face_eV": {"rev-vdW-DF2": 3.92, "RPBE": 3.95, "BEEF-vdW": 3.82, "r²SCAN+rVV10": 4.05, "range": "0.23 eV, 6% of their mean size", "signs": "agree"}, "in_rev-vdW-DF2": {"depth_Å": 4.6, "height_over_the_clean_face's_outermost_atoms_Å": -5.68, "nearest_neighbours_Å": {"Si": [1.64]}, "nearest_other_guest_Å": 7.75, "bader_charge_e": -0.9, "largest_move_of_a_film_atom_Å": 0.97, "strain_energy_of_the_film_without_its_guests_on_the_structures_mesh_eV": 2.47, "wavenumbers_cm-1": "175 260 611", "it_and_its_neighbours_Å": "F 0.00 0.00 -5.68; Si -0.39 0.23 -4.10; F 2.08 0.60 1.76; F -3.51 -0.75 1.73; F -1.61 -4.04 1.62"}}}, "barriers": {"rates": "By transition-state theory for one atom, at kT/h over the highest in free energy of the top and the two states, with no tunnelling or count of equivalent paths. Only that atom vibrates, harmonically and as in rev-vdW-DF2, with modes under 50 cm⁻¹ raised to that. At a top it has the two modes across its own motion.", "°C": [200, 300, 400], "from the face to the shallow state": {"route": "PET-MAD's route has 4 saddles, of which DFT tried the highest 1. DFT tried the tops of 2 routes.", "inward": {"barrier_eV": {"rev-vdW-DF2": 4.85, "RPBE": 4.63, "BEEF-vdW": 4.47, "r²SCAN+rVV10": 5.16, "range": "0.69 eV, 14% of their mean size"}, "rev-vdW-DF2_zero_point_change_to_the_top_eV": 0.0, "rev-vdW-DF2_prefactor_at_300_°C_per_s": "8.6e+11", "log10_rate_constant_per_s": {"rev-vdW-DF2": [-39.7, -30.7, -24.4], "RPBE": [-37.4, -28.8, -22.7], "BEEF-vdW": [-35.7, -27.4, -21.5], "r²SCAN+rVV10": [-43.0, -33.4, -26.7], "range": [7.3, 6.0, 5.2]}}, "outward": {"barrier_eV": {"rev-vdW-DF2": 1.54, "RPBE": 1.22, "BEEF-vdW": 1.2, "r²SCAN+rVV10": 1.77, "range": "0.57 eV, 40% of their mean size"}, "rev-vdW-DF2_zero_point_change_to_the_top_eV": -0.01, "rev-vdW-DF2_prefactor_at_300_°C_per_s": "4.2e+12", "log10_rate_constant_per_s": {"rev-vdW-DF2": [-3.7, -0.9, 1.2], "RPBE": [-0.3, 2.0, 3.6], "BEEF-vdW": [-0.1, 2.1, 3.7], "r²SCAN+rVV10": [-6.2, -2.9, -0.6], "range": [6.1, 5.0, 4.3]}}, "top_in_rev-vdW-DF2": {"depth_Å": 0.68, "height_over_the_clean_face's_outermost_atoms_Å": -1.05, "nearest_neighbours_Å": {"Si": [1.63]}, "nearest_other_guest_Å": 4.62, "bader_charge_e": -0.9, "largest_move_of_a_film_atom_Å": 3.12, "strain_energy_of_the_film_without_its_guests_on_the_structures_mesh_eV": 3.75, "wavenumbers_cm-1": "215 605", "it_and_its_neighbours_Å": "F 0.00 0.00 -1.05; Si -1.58 -0.31 -0.81; F -4.18 -3.32 1.45; F -0.60 -4.58 1.49; F 0.80 3.46 1.90"}, "minima_on_its_two_sides_in_rev-vdW-DF2": {"outer": {"is": "with one of the film's atoms moved by over 1.5 Å", "depth_Å": -0.8, "eV_against_the_top_on_the_structures_mesh": -0.54}, "inner": {"is": "with one of the film's atoms moved by over 1.5 Å", "depth_Å": 1.61, "eV_against_the_top_on_the_structures_mesh": -1.39}}}, "from the shallow state to the deep state": {"route": "PET-MAD's route has 9 saddles, of which DFT tried the highest 4. DFT tried the tops of 3 routes.", "inward": {"barrier_eV": {"rev-vdW-DF2": 1.85, "RPBE": 1.87, "BEEF-vdW": 1.87, "r²SCAN+rVV10": 2.07, "range": "0.22 eV, 11% of their mean size"}, "rev-vdW-DF2_zero_point_change_to_the_top_eV": -0.01, "rev-vdW-DF2_prefactor_at_300_°C_per_s": "4.0e+12", "log10_rate_constant_per_s": {"rev-vdW-DF2": [-7.0, -3.6, -1.2], "RPBE": [-7.2, -3.8, -1.3], "BEEF-vdW": [-7.2, -3.7, -1.3], "r²SCAN+rVV10": [-9.4, -5.5, -2.8], "range": [2.4, 1.9, 1.6]}}, "outward": {"barrier_eV": {"rev-vdW-DF2": 1.24, "RPBE": 1.33, "BEEF-vdW": 1.32, "r²SCAN+rVV10": 1.42, "range": "0.18 eV, 14% of their mean size"}, "rev-vdW-DF2_zero_point_change_to_the_top_eV": -0.02, "rev-vdW-DF2_prefactor_at_300_°C_per_s": "4.7e+12", "log10_rate_constant_per_s": {"rev-vdW-DF2": [-0.4, 1.9, 3.5], "RPBE": [-1.3, 1.1, 2.9], "BEEF-vdW": [-1.2, 1.2, 3.0], "r²SCAN+rVV10": [-2.3, 0.4, 2.2], "range": [1.9, 1.5, 1.3]}}, "top_in_rev-vdW-DF2": {"depth_Å": 3.03, "height_over_the_clean_face's_outermost_atoms_Å": -3.71, "nearest_neighbours_Å": {"Si": [1.66]}, "nearest_other_guest_Å": 5.96, "bader_charge_e": -0.88, "largest_move_of_a_film_atom_Å": 0.84, "strain_energy_of_the_film_without_its_guests_on_the_structures_mesh_eV": 2.97, "wavenumbers_cm-1": "241 548", "it_and_its_neighbours_Å": "F 0.00 0.00 -3.71; Si 0.01 -0.95 -2.35; F 1.00 -1.97 1.82; F 4.42 -3.20 1.59; F 4.32 2.30 1.54"}, "minima_on_its_two_sides_in_rev-vdW-DF2": {"outer": {"is": "deep", "depth_Å": 2.43, "eV_against_the_top_on_the_structures_mesh": -0.76}, "inner": {"is": "shallow", "depth_Å": 2.17, "eV_against_the_top_on_the_structures_mesh": -0.52}}}}, "doubts": ["Some of these results are doubtful; see the notes after them."], "notes_on_the_results": {"doubts": ["The shallow state has a close rival in its zone, which is 0.06 eV lower in rev-vdW-DF2 on the structures' mesh."]}, "run_times": ["rev-vdW-DF2 single points on a crystal at several volumes in VASP (8 atoms): 790 s on 16 vCPUs (AMD EPYC).", "RPBE single points on a crystal at several volumes in VASP (8 atoms): 208 s on 16 vCPUs (AMD EPYC).", "BEEF-vdW single points on a crystal at several volumes in VASP (8 atoms): 862 s on 16 vCPUs (AMD EPYC).", "r²SCAN+rVV10 single points on a crystal at several volumes in VASP (8 atoms): 845 s on 16 vCPUs (AMD EPYC).", "a search with the learned potential PET-MAD, 9 runs (64 to 68 atoms): 15 to 5,049 s each on 16 vCPUs (AMD EPYC, Intel Xeon).", "rev-vdW-DF2 relaxation of a slab in VASP, with the learned potential PET-MAD choosing the steps, 19 runs (64 to 68 atoms): 464 to 2,466 s each on 16 vCPUs (AMD EPYC, Intel Xeon).", "rev-vdW-DF2 single point on a slab in VASP, with Bader's charges by critic2, 10 runs (64 to 68 atoms): 338 to 795 s each on 16 vCPUs (AMD EPYC, Intel Xeon).", "RPBE, BEEF-vdW and r²SCAN+rVV10 single points on a slab in VASP, 6 runs (64 to 68 atoms): 1,931 to 5,172 s each on 16 vCPUs (AMD EPYC, Intel Xeon).", "rev-vdW-DF2 test for spin in VASP (64 atoms): 1,245 s on 16 vCPUs (AMD EPYC).", "rev-vdW-DF2 test for spin, force constants of a guest, and single point without it in VASP, 6 runs (68 atoms): 1,691 to 4,987 s each on 16 vCPUs (AMD EPYC, Intel Xeon).", "rev-vdW-DF2 search for a saddle in VASP, with the learned potential PET-MAD choosing the steps, 11 runs (68 atoms): 1,014 to 3,386 s each on 16 vCPUs (AMD EPYC, Intel Xeon).", "rev-vdW-DF2 relaxations from a saddle's two sides in VASP, with the learned potential PET-MAD choosing the steps, 2 runs (68 atoms): 2,941 to 3,470 s each on 16 vCPUs (AMD EPYC).", "rev-vdW-DF2 band between two minima in VASP, with the learned potential PET-MAD choosing the steps, 2 runs (68 atoms): 15,895 to 17,846 s each on 32 vCPUs (AMD EPYC).", "rev-vdW-DF2 relaxation of a molecule, and its single points in four functionals, in VASP, 2 runs (2 atoms): 132 to 278 s each on 16 vCPUs (AMD EPYC, Intel Xeon)."]}